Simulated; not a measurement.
{"fragment": "MoH2", "formula": "MoH2", "face": "β-Mo₂N(001)", "about": "Part of a network of reactions for the thermal atomic layer deposition of Mo2N on itself. The slab was cut from the crystal at rev-vdW-DF2's lattice (a = 4.244, c = 7.987 Å), and is 10.3 Å thick, with its lowest 67% of atoms held and Mo and N outermost. In rev-vdW-DF2 it had the lowest surface energy of 12 endings with the film's own formula, of 8 low-index faces that aren't polar, each in its smallest cell. In rev-vdW-DF2's tests of this slab with Cl, CO and an adatom, a finer k-mesh than the energies' moved an energy of adsorption by up to 0.03 eV (1.3%), a wider cell (where the site was the same) by 0.01 eV (0.4%), and more held layers by 0.01 eV (0.6%), where the percentages are of those energies' mean size. In rev-vdW-DF2 3.5% of the bulk crystal's phonon modes are imaginary, down to 125i cm⁻¹, so it may distort, though this slab didn't. By that functional's static energies this ending would take up more N wherever the film is stable, so a lone fragment here binds to a face that would probably be partly covered. Vibrations are taken on a rigid slab, so by the reduced mass the stretch of a bond to one of its N, other than H's, can be a quarter or more too low. The film is taken to be this form of the crystal, though it may grow in another, or be amorphous.", "method": "Plane-wave PAW DFT. rev-vdW-DF2 made the structures and vibrations, from starts that learned potentials proposed, and r²SCAN+rVV10, optB88-vdW and RPBE are single points on those structures. optB88-vdW is close kin to rev-vdW-DF2, so their agreement shows little, and RPBE has no dispersion, so it binds large fragments too weakly. A star marks what is adsorbed. Each fragment is alone in its cell on a clean face, where a film that grows is crowded and rough. Energies are electronic, with no zero-point energy unless they say so. The slab is Mo72N36, with its lowest 72 atoms held, in a cell of 1.08 nm² by 25 Å, with a dipole correction. Its k-mesh is 2×2 shifted for structures and 3×3 shifted for energies, which are extrapolated from a Gaussian smearing of 0.2 eV. Each energy had a search for lower electronic states. rev-vdW-DF2's also tested for a magnet, and the other methods have spin only where it found one. Free molecules and solids were relaxed in rev-vdW-DF2 too, in cells and meshes of their own, and each method has one cutoff for them and the slab. Atoms count as bonded within 1.22 times the sum of their covalent radii plus 0.1 Å, and hollows of different stacking aren't told apart. Wavenumbers are with the slab held still, so by the reduced mass the stretch of a bond to one of its atoms is too low, by up to about half where that atom is much the lighter.", "search": "The learned potential PET-MAD relaxed 32 starts, which were made by docking it at random sites. It then tried 16 changes to the lowest. Another learned potential relaxed 96 more starts. DFT relaxed 4 of the proposed structures.", "known_errors": ["Against 9 binding energies of H, O and small molecules on Ru, Rh and Ir, derived from measurements, the mean absolute error was 0.33 eV (29% of the mean size) in rev-vdW-DF2, 0.49 (43%) in r²SCAN+rVV10, 0.33 (29%) in optB88-vdW and 0.29 (25%) in RPBE. In rev-vdW-DF2, all of them were too strong. RPBE's error is mostly that of NH₃ and two alkanes, which it binds too weakly or not at all. In rev-vdW-DF2, 7 differences between them of over 0.2 eV (0.61 on average) were 25% off, and 100% had the right sign. So rev-vdW-DF2 missed our pass mark (0.2 eV and 25%, with differences under 50% off and 85% right in sign). Trends between faces are barely tested. No measured case had a halogen, a precursor or a large ligand, or was on Mo or a compound.", "In all 26 whole reactions that were checked against tabulated enthalpies (of metal halides, carbonyls and RuO₄), all four methods put the way from the gaseous precursor to the film too far uphill, by a mean 1.6 to 1.9 eV a molecule (47% to 57% of the mean size). Their spread doesn't show this error, and how it's shared among the steps is unknown.", "A random 75 early fragments were searched again, about three times as hard and from another seed. In rev-vdW-DF2 that found a state over 0.1 eV lower (3% of a mean formation energy) in 6 of them, by at most 0.8 eV. The larger ones among them had had about 50 to 65 starts on PET-MAD, where later ones have 112."], "first_starts_that_became_something_else_on_PET-MAD": {"MoH* + H*": 1}, "formation_energy_eV": {"reaction": "Mo(solid) + H2(g) → MoH2*", "rev-vdW-DF2": 0.44, "r²SCAN+rVV10": 0.35, "optB88-vdW": 0.34, "RPBE": 0.7, "range": "0.36 eV, 79% of their mean size (0.10 eV without RPBE)", "signs": "agree"}, "in_rev-vdW-DF2": {"bonded": "Mo to 4 Mo; H to 1 Mo (×2)", "bonds_to_the_slab_Å": {"Mo1–Mo(s)": [2.29, 2.67, 2.67, 2.95], "H2–Mo(s)": [1.88], "H3–Mo(s)": [1.88]}, "own_bonds_Å": {"Mo1–H2": 1.91, "Mo1–H3": 1.91}, "bader_charge_e": -0.48, "bader_charges_e": {"Mo1": 0.39, "H2": -0.43, "H3": -0.43}, "work_function_eV": {"clean": 4.15, "with_it": 4.05}, "d_band_centre_of_the_bonded_atoms_when_clean_eV": -0.3, "largest_move_of_a_slab_atom_Å": 0.28, "wavenumbers_cm-1": "114 131 207 547 568 1130 1212 1319 1355", "poses_and_their_eV_above_it_on_the_structures_mesh": [["Mo to 4 Mo; H to 1 Mo (×2)", 0.0], ["Mo to 4 Mo; H to 1 Mo (×2)", 0.11], ["Mo to 3 Mo and 1 N; H to 1 Mo (×2)", 0.24]], "structure_Å": "Mo1 0.00 0.00 1.46; H2 -1.12 1.53 1.67; H3 1.53 -1.12 1.67; Mo(s) 1.70 1.68 -0.27; Mo(s) -1.19 -1.19 -0.08; Mo(s) 1.71 -1.21 -0.20; Mo(s) -1.18 1.72 -0.20"}, "run_times": ["a search for a fragment's poses with the learned potential PET-MAD (111 atoms): 203 s on 16 vCPUs (AMD EPYC).", "relaxations with a learned potential, and not DFT (111 atoms): 11 s on one shared H100.", "rev-vdW-DF2 relaxation of a slab, 5 runs (108 to 111 atoms): 56 to 1,358 s each on 16 vCPUs (AMD EPYC, Intel Xeon).", "rev-vdW-DF2 single point on a slab, with a search for lower electronic states, 3 runs (108 to 111 atoms): 35 to 473 s each on 16 vCPUs (AMD EPYC, Intel Xeon).", "r²SCAN+rVV10 single point on a slab, with a search for lower electronic states, 2 runs (108 to 111 atoms): 332 to 438 s each on 16 vCPUs (Intel Xeon).", "optB88-vdW single point on a slab, with a search for lower electronic states, 2 runs (108 to 111 atoms): 139 to 247 s each on 16 vCPUs (Intel Xeon).", "RPBE single point on a slab, with a search for lower electronic states, 2 runs (108 to 111 atoms): 69 to 180 s each on 16 vCPUs (AMD EPYC, Intel Xeon).", "rev-vdW-DF2 force constants of an adsorbate by finite differences in the DFT code (111 atoms): 749 s on 16 vCPUs (Intel Xeon)."]}